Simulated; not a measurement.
{"formula": "Pd2PtSn8", "space_group": "P-1", "property": "electric field gradients and quadrupole couplings", "method": {"name": "r²SCAN", "program": "our DFT code", "known_error": "These runs use's own PAW data, which differ from the ground state's."}, "notes": ["The gradients are for atoms at rest. Vzz is the tensor's principal value of largest size. A coupling is the size of eQVzz/h, for the isotope's tabulated quadrupole moment Q (Stone, IAEA, INDC(NDS)-0833, 2021). A site's number counts its element's sites in the structure's order.", "Spin–orbit coupling is left out, which can move the gradients at and beside Pt and Sn. In our tests it moved some heavy elements' by next to nothing, and Bi's in Bi₂Se₃ by over half.", "We haven't compared a gradient at Pt with measurement, so the known error doesn't cover it.", "The remaining notes are on the crystal's structure and ground state.", "r²SCAN puts grey tin, the reference for Sn, about 0.1 eV per atom too far below white tin, the metal (against the real difference in Mehl et al., arXiv:2010.07168). So a metal's formation energy can be about 0.1 eV too high for each Sn atom, as our fit to measured intermetallics also finds, with a wide scatter. That changes its energy above the hull only where elemental Sn is a competing phase."], "caution": "Some of these results are doubtful; see the notes after them.", "structure": {"cell": {"a": 5.273, "b": 6.796, "c": 8.319, "alpha": 73.66, "beta": 89.14, "gamma": 73.04}, "sites": [["Pd", "2i", 0.1868, 0.4148, 0.393], ["Pt", "1a", 0, 0, 0], ["Sn", "2i", 0.1983, 0.1127, 0.2408], ["Sn", "2i", 0.2393, 0.2105, 0.7522], ["Sn", "2i", 0.2723, 0.716, 0.5416], ["Sn", "2i", 0.3754, 0.6187, 0.1127]], "relaxed_in": "r²SCAN", "starting_structure": "a calculated one from the Alexandria database"}, "values": {"sites": {"Pd": {"Vzz_1e21_V_per_m2": -2.9, "asymmetry": 0.88, "isotope": "105Pd", "quadrupole_coupling_size_MHz": 46.3, "highest_NQR_line_MHz": 12.5}, "Pt": {"Vzz_1e21_V_per_m2": 6.28, "asymmetry": 0.54, "Vzz_axis": "at 80° to its shortest bond (to Sn)"}, "Sn1": {"Vzz_1e21_V_per_m2": -19.8, "asymmetry": 0.27}, "Sn2": {"Vzz_1e21_V_per_m2": -11.1, "asymmetry": 0.77}, "Sn3": {"Vzz_1e21_V_per_m2": -8.49, "asymmetry": 0.33}, "Sn4": {"Vzz_1e21_V_per_m2": -6.59, "asymmetry": 0.81}}}, "ground_state": {"method": "r²SCAN", "program": "our DFT code", "energy_above_hull_meV_per_atom": 114, "magnetic_order": "none"}, "notes_on_the_results": {"notes": ["At Pt, a coarser mesh of k-points changes the gradient by 6%.", "By Löwdin's projections in our DFT code, Pt's d orbitals hold 9.05 electrons, and dxy + dx²−y² − (dxz + dyz)/2 − dz² is −0.07, with z along the axis of Vzz. These counts move charge from anions to cations, so they compare only between sites with like neighbours, and to about 0.03 electron. A positive imbalance makes Vzz more positive, but uneven p orbitals, which aren't counted, often outweigh it.", "The gradient at Pd and Pt is what is left of large parts that cancel. In our repeats of gradients over 0.3 × 10²¹ V/m² that passed our other checks, our DFT code's and VASP's sizes differed by over a quarter at 3 of 36 sites of Pd.", "At Pd, Sn1, Sn2, Sn3 and Sn4, a coarser mesh of k-points may change the gradient by up to a quarter, or by 0.04 × 10²¹ V/m² where it is small.", "Where the asymmetry is near 1, Vzz's sign and axis say little."]}, "run_times": {"this_property": ["Our DFT code, r²SCAN single point with electric field gradients (11 atoms, 756 k-points): 2.6 min on 16 vCPUs (Intel Xeon).", "Our DFT code, r²SCAN single point with electric field gradients on a coarser k-mesh as a check (11 atoms, 336 k-points): 99 s on 4 vCPUs (Intel Xeon).", "Our DFT code, r²SCAN single point (11 atoms, 336 k-points): 36 s on 16 vCPUs (Intel Xeon).", "Together these used 57 vCPU-minutes."]}}